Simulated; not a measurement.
{"formula": "HfTa(AsO4)3", "space_group": "R3c", "property": "band gap under pressure", "method": {"name": "r²SCAN, from cells of slightly less and more volume with the shape and atoms relaxed, at 0 K", "program": "dft", "known_error": "In our tests of r²SCAN on nine mostly stiff crystals without moments, the gap's dE/d ln V was on average 1.0 eV from the measured one and its dE/dP 7 meV per GPa, though a soft crystal's error per GPa can be many times that."}, "notes": ["The slopes leave out spin–orbit coupling, which can change them.", "The remaining notes are on the crystal's structure and ground state.", "In a wide-gap oxide of Ti, V, Nb, Ta, Mo or W, the gap in r²SCAN is typically 0 to 15% below the measured edge of absorption, by our tests."], "caution": "Some of these results are doubtful; see the notes after them.", "values": {"gap_slope_with_pressure_meV_per_GPa": 27.1, "gap_slope_with_log_volume_eV": -2.48, "least_direct_gap_slope_with_log_volume_eV": -2.11, "hydrostatic_bulk_modulus_GPa": 91.5}, "structure": {"cell": {"a": 9.027, "c": 23.809}, "sites": [["Hf", "6a", 0, 0, 0.0026], ["Ta", "6a", 0, 0, 0.2151], ["As", "18b", 0.0588, 0.3837, 0.2764], ["O", "18b", 0.0431, 0.2002, 0.5542], ["O", "18b", 0.0507, 0.196, 0.2624], ["O", "18b", 0.152, 0.469, 0.6232], ["O", "18b", 0.1899, 0.4666, 0.3326]], "relaxed_in": "r²SCAN", "starting_structure": "a guess, made by putting other elements into another crystal's structure, and relaxing or resizing it with learned potentials"}, "ground_state": {"method": "r²SCAN", "program": "dft", "energy_above_hull_meV_per_atom": 0, "band_gap_eV": 4.56, "band_gap_with_spin_orbit_eV": 4.48, "magnetic_order": "none"}, "notes_on_the_results": {"notes": ["With 2% less and more volume (steps of 0.02 in ln V), and the shape and atoms relaxed, the pressure changes by +1.58 and −2.08 GPa, which is a bulk modulus of 91.5 GPa. Each 1% of volume changes a by 0.02% and c by 0.97%.", "The r²SCAN gap changes by +47 meV when squeezed and by −52 meV when stretched, so dE/d ln V is −2.48 eV and dE/dP is 27.1 meV per GPa.", "The least direct gap changes by +37 meV when squeezed and by −47 meV when stretched, so its dE/d ln V is −2.11 eV and its dE/dP is 23.0 meV per GPa.", "Its elastic constants didn't settle whether the structure is mechanically stable, and these results are for it with its symmetry kept."]}, "run_times": {"this_property": ["r²SCAN relaxation in a fixed cell, 7 runs (34 atoms, 4×4×4 k-mesh): from 32 s (5 steps) to 64 s (7 steps) on 16 vCPUs (AMD EPYC), summing to 4.9 min.", "r²SCAN single point with band energies, 3 runs (34 atoms, 16 k-points): from 17 s to 20 s (both of those: bands at 24 k-points) on 16 vCPUs (AMD EPYC), summing to 56 s.", "Together these used 93 vCPU-minutes."]}}